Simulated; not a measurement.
{"formula": "Na3VO4·3H2O", "space_group": "R3", "property": "Raman spectrum", "method": {"name": "harmonic modes at Γ, from force constants, Born charges and Raman tensors by perturbation theory in r²SCAN, with Placzek's formula for a powder's areas at 532 nm and 300 K, off resonance", "program": "The DFT code, with our own scripts for the modes, their symmetries and their areas", "known_error": "In our tests on 40 insulators, half of 110 measured Raman lines were met within 1.4%, and nine in ten within 7%; the line of largest area was the one that is measured strongest in 8 of 10 crystals (whose spectra we took from memory), and no efficiency was set against a measured one."}, "notes": ["Strongest means of largest area. Widths aren't calculated, and a narrow line may stand taller.", "Only a few kinds of bond are examined in naming a mode's motion, so it may also stretch others.", "Stability away from Γ wasn't calculated.", "The remaining notes are on the crystal's structure and ground state.", "In a chromate or an alkali metal's vanadate, the gap in r²SCAN can be too wide, as four were by 15 to 23% in our tests."], "caution": "Some of these results are doubtful; see the notes after them.", "structure": {"cell": {"a": 8.438, "c": 7.711}, "sites": [["Na", "9b", 0.0188, 0.2317, 0], ["V", "3a", 0, 0, 0.5888], ["O", "3a", 0, 0, 0.8089], ["O", "9b", 0.0831, 0.2171, 0.5048], ["O", "9b", 0.1243, 0.6891, 0.8624], ["H", "9b", 0.0145, 0.6748, 0.1863], ["H", "9b", 0.0371, 0.8336, 0.3049]], "relaxed_in": "r²SCAN", "starting_structure": "a calculated one from the Materials Project"}, "values": {"lines_allowed_by_symmetry": 32, "strongest_line_cm-1": 344, "strongest_line_percent_of_area": 15, "strongest_line_efficiency_1e-9_per_cm_per_sr": 61, "total_efficiency_1e-9_per_cm_per_sr": 390, "lines": [{"frequency_cm-1": 125, "symmetry": "E", "area_percent_of_strongest": 8, "kinetic_energy_and_motion": "Na 70%, O 28%"}, {"frequency_cm-1": 145, "symmetry": "A", "area_percent_of_strongest": 2, "kinetic_energy_and_motion": "Na 44%, O 43%"}, {"frequency_cm-1": 153, "symmetry": "E", "area_percent_of_strongest": 9, "kinetic_energy_and_motion": "O 44%, Na 42%"}, {"frequency_cm-1": 166, "symmetry": "A", "area_percent_of_strongest": 2, "kinetic_energy_and_motion": "O 66%, Na 31%"}, {"frequency_cm-1": 186, "symmetry": "A", "area_percent_of_strongest": 3, "kinetic_energy_and_motion": "Na 80%, O 19%"}, {"frequency_cm-1": 195, "symmetry": "E", "area_percent_of_strongest": 8, "kinetic_energy_and_motion": "O 63%, Na 26%; shifts H₂O groups"}, {"frequency_cm-1": 207, "symmetry": "A", "area_percent_of_strongest": 2, "kinetic_energy_and_motion": "O 52%, Na 45%"}, {"frequency_cm-1": 214, "symmetry": "E", "area_percent_of_strongest": 3, "kinetic_energy_and_motion": "O 50%, Na 47%"}, {"frequency_cm-1": 236, "symmetry": "A", "area_percent_of_strongest": 3, "kinetic_energy_and_motion": "O 46%, Na 41%"}, {"frequency_cm-1": 242, "symmetry": "E", "area_percent_of_strongest": 11, "kinetic_energy_and_motion": "O 61%, Na 36%"}, {"frequency_cm-1": 243, "symmetry": "A", "area_percent_of_strongest": 9, "kinetic_energy_and_motion": "O 80%; shifts H₂O groups"}, {"frequency_cm-1": 271, "symmetry": "E", "area_percent_of_strongest": 2, "kinetic_energy_and_motion": "O 72%, Na 25%; shifts H₂O groups"}, {"frequency_cm-1": 296, "symmetry": "A", "area_percent_of_strongest": 4, "kinetic_energy_and_motion": "O 73%, Na 17%; shifts H₂O groups"}, {"frequency_cm-1": 301, "symmetry": "E", "area_percent_of_strongest": 11, "kinetic_energy_and_motion": "O 74%, Na 17%; shifts H₂O groups"}, {"frequency_cm-1": 344, "symmetry": "E", "area_percent_of_strongest": 100, "kinetic_energy_and_motion": "O 85%"}, {"frequency_cm-1": 381, "symmetry": "E", "area_percent_of_strongest": 23, "kinetic_energy_and_motion": "O 86%"}, {"frequency_cm-1": 396, "symmetry": "A", "area_percent_of_strongest": 13, "kinetic_energy_and_motion": "O 86%"}, {"frequency_cm-1": 669, "symmetry": "E", "area_percent_of_strongest": 9, "kinetic_energy_and_motion": "H 85%; turns H₂O groups"}, {"frequency_cm-1": 734, "symmetry": "A", "area_percent_of_strongest": 27, "kinetic_energy_and_motion": "H 88%; turns H₂O groups"}, {"frequency_cm-1": 783, "symmetry": "E", "area_percent_of_strongest": 16, "kinetic_energy_and_motion": "O 57%, V 29%; stretches V–O"}, {"frequency_cm-1": 799, "symmetry": "A", "area_percent_of_strongest": 13, "kinetic_energy_and_motion": "O 52%, H 26%, V 22%; stretches V–O"}, {"frequency_cm-1": 825, "symmetry": "A", "area_percent_of_strongest": 25, "kinetic_energy_and_motion": "H 51%, O 49%"}, {"frequency_cm-1": 833, "symmetry": "E", "area_percent_of_strongest": 23, "kinetic_energy_and_motion": "H 97%; turns H₂O groups"}, {"frequency_cm-1": 871, "symmetry": "A", "area_percent_of_strongest": 10, "kinetic_energy_and_motion": "O 54%, H 32%; stretches V–O"}, {"frequency_cm-1": 947, "symmetry": "A", "area_percent_of_strongest": 1, "kinetic_energy_and_motion": "H 96%; turns H₂O groups"}, {"frequency_cm-1": 989, "symmetry": "E", "area_percent_of_strongest": 7, "kinetic_energy_and_motion": "H 95%; turns H₂O groups"}, {"frequency_cm-1": 1657, "symmetry": "A", "area_percent_of_strongest": "<1", "kinetic_energy_and_motion": "H 94%; bends H₂O groups"}, {"frequency_cm-1": 1701, "symmetry": "E", "area_percent_of_strongest": 12, "kinetic_energy_and_motion": "H 94%; bends H₂O groups"}, {"frequency_cm-1": 3152, "symmetry": "A", "area_percent_of_strongest": 63, "kinetic_energy_and_motion": "H 92%; stretches O–H antisymmetrically"}, {"frequency_cm-1": 3155, "symmetry": "E", "area_percent_of_strongest": 76, "kinetic_energy_and_motion": "H 94%; stretches O–H"}, {"frequency_cm-1": 3285, "symmetry": "E", "area_percent_of_strongest": 55, "kinetic_energy_and_motion": "H 94%; stretches O–H"}, {"frequency_cm-1": 3315, "symmetry": "A", "area_percent_of_strongest": 92, "kinetic_energy_and_motion": "H 95%; stretches O–H"}], "optical_modes_by_where_symmetry_allows_them": {"Raman and infrared": "16A + 16E"}, "mean_electronic_permittivity": 2.64}, "ground_state": {"method": "r²SCAN", "program": "dft", "energy_above_hull_meV_per_atom": 0, "magnetic_order": "none"}, "notes_on_the_results": {"notes": ["The line at 3315 cm⁻¹ is 92% as strong as the strongest, so a small error could make them change places.", "For the three strongest lines, the sites with at least 15% of the kinetic energy are: O2 (70%) in the E line at 344 cm⁻¹; H1 (83%) in the A line at 3315 cm⁻¹; H2 (92%) in the E line at 3155 cm⁻¹. An element's sites are numbered in the structure's order.", "Polar modes are given at their transverse frequencies, with only the Raman area that is scattered within about 15 cm⁻¹ of those. Their longitudinal and oblique waves scatter at other frequencies, up to 3333 cm⁻¹, and are left out of the lines, the total and the shares."]}, "run_times": {"this_property": ["r²SCAN DFPT Γ-point phonons, permittivity and Born charges with their ground state (17 atoms, 4×4×4 k-mesh, further k-points of its own for the field's response): 22 s on 16 vCPUs (AMD EPYC).", "r²SCAN DFPT Raman tensors and χ⁽²⁾ with their ground state (17 atoms, 3×3×3 k-mesh, further k-points of its own for the field's response): 22 s on 16 vCPUs (AMD EPYC).", "Together these used 12 vCPU-minutes."]}}